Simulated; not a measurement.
{"formula": "PaOSBr", "space_group": "R3m", "property": "refractive index and optical absorption", "method": {"name": "r²SCAN+rVV10 by independent particles, moved to HSE06's gap, without excitons, local fields, phonons or spin–orbit coupling", "program": "dft", "known_error": "In our tests on 54 crystals with direct gaps over 1.2 eV, it missed the refractive index measured below the gap by 3% on average, while Abbe numbers were about a quarter too high, and absorption near the edge was often only half the measured."}, "notes": ["Local fields would lower the index and the absorption most for light polarised perpendicular to its layers. In our tests on four layered semiconductors, that index less the one within the layers was 0.2 to 0.6 too high, so a large birefringence may be half the real one, and a small one many times too small or of the wrong sign. If p, d or f levels of Pa form a band edge, spin–orbit coupling mixes them, which can brighten a weak or forbidden transition, though not one that parity forbids. r²SCAN+rVV10 misplaces the f levels of Pa, so the transitions from or to them are unreliable.", "The onsets share the error of HSE06's gap. In our three tests on gaps that end in an empty f level, HSE06 without spin–orbit coupling lay 0 to 1.1 eV above the measured optical gap.", "Coordinates of k are in the reciprocal axes of the conventional cell.", "The remaining notes are on the crystal's structure and ground state.", "Few compounds of Pa have been made, so a missing competing phase is likelier than usual.", "Where empty 5f levels set the gap, that in r²SCAN+rVV10 can be far narrower than a hybrid functional's, and we haven't tested it against measurement.", "With spin–orbit coupling a gap in r²SCAN+rVV10 is usually too narrow, so it needn't be nearer the real one than the gap without."], "caution": "Some of these results are doubtful; see the notes after them.", "values": {"refractive_index_at_long_wavelengths": 2.56, "electronic_permittivity": 6.57, "refractive_index_at_589_nm": 2.84, "refractive_index_at_589_nm_by_polarisation": {"across c": 2.94, "along c": 2.62}, "birefringence_at_long_wavelengths": 0.217, "birefringence_at_589_nm": 0.315, "abbe_number": 5.4, "onset_of_direct_absorption_at_1_per_μm_eV": 2.81, "onset_above_band_gap_eV": 0.21, "onset_of_direct_absorption_at_10_per_μm_eV": 2.86, "direct_absorption_at_589_nm_per_μm": 0, "efficiency_of_an_ideal_solar_cell_0.5_μm_thick_by_direct_absorption_percent": 6.3}, "structure": {"cell": {"a": 3.829, "c": 20.625}, "sites": [["Pa", "3a", 0, 0, 0], ["O", "3a", 0, 0, 0.3235], ["S", "3a", 0, 0, 0.7462], ["Br", "3a", 0, 0, 0.5598]], "relaxed_in": "r²SCAN+rVV10", "starting_structure": "a calculated one from the Alexandria database"}, "ground_state": {"method": "r²SCAN+rVV10", "program": "dft", "energy_above_hull_meV_per_atom": 4, "magnetic_order": "none"}, "notes_on_the_results": {"notes": ["Every transition is moved up by 0.87 eV, which makes the least direct gap 2.81 eV, as in HSE06. The band gap in HSE06 is 2.60 eV, and without phonons nothing is absorbed between the two.", "The transition across r²SCAN+rVV10's least direct gap, at a point near k = (0.09, 0.09, 0), is weak: its Kane energy 2|p|²/m is 0.22 eV, as a mean over polarisations (0.16 across c and 0.34 along c). No transition at that point up to 3.0 eV higher has a mean Kane energy of 1 eV. But absorption is strong just above that gap, so the transition across the least direct gap doesn't describe the edge.", "Up to 10 eV, the mean ε₂, smoothed by 0.1 eV, has 5 peaks, of which the lowest in energy and the most prominent are 7.0 at 3.2 eV, 8.9 at 3.6 eV, 6.1 at 7.3 eV and 5.8 at 8.4 eV.", "Sunlight (AM1.5G) offers 5.1 mA/cm² above the band gap of 2.60 eV, of which a film 500 nm thick on a mirror, with no reflection at its front, absorbs 3.0 by direct transitions. With only the radiative loss of a perfect absorber with that gap, a film's efficiency would be 6.3%.", "Spin–orbit coupling, which is left out, narrows the least direct gap by 0.31 eV, and may move the onsets by as much. The Abbe number would be lower, with the edge so near to blue light. A solar cell's efficiency could be far from this one."]}, "run_times": {"this_property": ["HSE06 single point with band energies (4 atoms, 108 k-points, bands at 5 k-points): 32 s on 16 vCPUs (Intel Xeon).", "r²SCAN+rVV10 single point with independent-particle optics (4 atoms, 242 k-points, 121-point k-mesh for the optics, 46 bands, k·p interpolation between the k-points): 37 s on 4 vCPUs (Intel Xeon).", "r²SCAN+rVV10 single point with independent-particle optics (4 atoms, 242 k-points, 1 k-point for the optics, 20 empty bands): 24 s on 4 vCPUs (Intel Xeon).", "Together these used 13 vCPU-minutes."]}}